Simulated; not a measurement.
{"formula": "MgTe6O13", "space_group": "R-3", "property": "band gap", "method": {"name": "HSE06, without phonons or spin–orbit coupling, but for the values that name the coupling", "program": "dft"}, "notes": ["HSE06's band edges were sought on its k-mesh, at points where the ground state's bands lie at or near their edges, and where its own levels pointed to a narrower gap. So a place that symmetry doesn't fix is usually taken from those bands, and is only rough.", "The change that spin–orbit coupling makes to the gap is from HSE06 made self-consistent with it.", "Coordinates of k are in the reciprocal axes of the conventional cell."], "values": {"band_gap_eV": 4.26, "gap_type": "indirect", "valence_top_at": "near k = (0.4, 0.18, 0.49)", "conduction_bottom_at": "zone-boundary point k = (0, 0, 1.5)", "least_direct_gap_eV": 4.36, "least_direct_gap_at": "near k = (0.6, −0.35, 0.51)", "band_gap_with_spin_orbit_eV": 4.2, "least_direct_gap_with_spin_orbit_eV": 4.27}, "structure": {"cell": {"a": 10.205, "c": 19.148}, "sites": [["Mg", "6c", 0, 0, 0.2434], ["Te", "18f", 0.0624, 0.2321, 0.9088], ["Te", "18f", 0.0832, 0.238, 0.4042], ["O", "6c", 0, 0, 0.412], ["O", "18f", 0.0021, 0.2524, 0.5528], ["O", "18f", 0.0516, 0.1921, 0.8136], ["O", "18f", 0.055, 0.183, 0.0693], ["O", "18f", 0.091, 0.8873, 0.307]], "relaxed_in": "r²SCAN", "starting_structure": "a measured one from the Crystallography Open Database"}, "ground_state": {"method": "r²SCAN", "program": "dft", "energy_above_hull_meV_per_atom": 1, "band_gap_eV": 3.51, "band_gap_with_spin_orbit_eV": 3.45, "magnetic_order": "none"}, "notes_on_the_results": {"on_the_method": {"known_error": "In our tests on crystals other than halides to which it gave 4 to 6 eV, HSE06 missed 14 measured band gaps by 0.4 eV on average, nearly always too narrow, and 28 edges of absorption by as much, either way."}}, "run_times": {"this_property": ["HSE06 single point with band energies, 2 runs (40 atoms): 54 s (9 k-points, bands at 3 k-points) and 80 s (16 k-points, bands at 5 k-points) on 16 vCPUs (AMD EPYC).", "HSE06+SOC single point with band energies (40 atoms, 9 k-points, bands at 3 k-points): 13 min on 8 vCPUs (AMD EPYC).", "Together these used 2.3 vCPU-hours."]}}